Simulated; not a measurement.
{"formula": "C14H8S2", "space_group": "P2_1/c", "property": "electric field gradients and quadrupole couplings", "method": {"name": "r²SCAN+rVV10", "program": "dft", "known_error": "In our tests on 74 crystals, 83 quadrupole couplings of various elements lay typically 10% from the measured ones, and within 25% four times in five, though small ones can be far off."}, "notes": ["The gradients are for atoms at rest. Vzz is the tensor's principal value of largest size. A coupling is the size of eQVzz/h, for the isotope's tabulated quadrupole moment Q (Stone, IAEA, INDC(NDS)-0833, 2021). A site's number counts its element's sites in the structure's order.", "Our tests had no ²H. Where water or a CH₃, NH₃ or NH₄ group turns, a measured coupling is an average, and can be far smaller.", "The remaining notes are on the crystal's structure and ground state.", "In a crystal of molecules, the gap in r²SCAN+rVV10 was typically 35 to 45% narrower than by G₀W₀ in our tests."], "caution": "Some of these results are doubtful; see the notes after them.", "values": {"sites": {"C1": {"Vzz_1e21_V_per_m2": -1.8, "asymmetry": 0.43}, "C2": {"Vzz_1e21_V_per_m2": 1.85, "asymmetry": 0.6}, "C3": {"Vzz_1e21_V_per_m2": -2.45, "asymmetry": 0.02}, "C4": {"Vzz_1e21_V_per_m2": 2.76, "asymmetry": 0.22}, "C5": {"Vzz_1e21_V_per_m2": 2.46, "asymmetry": 0.23}, "C6": {"Vzz_1e21_V_per_m2": 2.67, "asymmetry": 0.14}, "C7": {"Vzz_1e21_V_per_m2": 2.67, "asymmetry": 0.09}, "H1": {"Vzz_1e21_V_per_m2": 2.86, "asymmetry": 0.07, "isotope": "2H", "quadrupole_coupling_size_MHz": 0.198, "highest_NQR_line_MHz": 0.152}, "H2": {"Vzz_1e21_V_per_m2": 2.88, "asymmetry": 0.07, "isotope": "2H", "quadrupole_coupling_size_MHz": 0.199, "highest_NQR_line_MHz": 0.153}, "H3": {"Vzz_1e21_V_per_m2": 2.89, "asymmetry": 0.06, "isotope": "2H", "quadrupole_coupling_size_MHz": 0.2, "highest_NQR_line_MHz": 0.153}, "H4": {"Vzz_1e21_V_per_m2": 2.89, "asymmetry": 0.07, "isotope": "2H", "quadrupole_coupling_size_MHz": 0.2, "highest_NQR_line_MHz": 0.153}, "S": {"Vzz_1e21_V_per_m2": 18.5, "asymmetry": 0.89, "Vzz_axis": "at 44° to its shortest bond (to C)", "isotope": "33S", "quadrupole_coupling_size_MHz": 31.0, "highest_NQR_line_MHz": 17.5}}}, "structure": {"cell": {"a": 11.681, "b": 5.837, "c": 7.829, "beta": 105.75}, "sites": [["C", "4e", 0.0254, 0.0958, 0.4734], ["C", "4e", 0.152, 0.0905, 0.5186], ["C", "4e", 0.1943, 0.6153, 0.1106], ["C", "4e", 0.234, 0.2464, 0.4839], ["C", "4e", 0.3154, 0.6642, 0.1686], ["C", "4e", 0.3542, 0.1961, 0.54], ["C", "4e", 0.3947, 0.5073, 0.132], ["H", "4e", 0.2032, 0.0958, 0.9134], ["H", "4e", 0.3459, 0.6784, 0.7401], ["H", "4e", 0.4177, 0.1844, 0.0114], ["H", "4e", 0.4892, 0.5444, 0.1742], ["S", "4e", 0.0802, 0.7098, 0.639]], "relaxed_in": "r²SCAN+rVV10", "starting_structure": "a measured one from the Crystallography Open Database"}, "ground_state": {"method": "r²SCAN+rVV10", "program": "dft", "energy_above_hull_meV_per_atom": 160, "magnetic_order": "none"}, "notes_on_the_results": {"notes": ["By Löwdin's projections, S's p orbital along the axis of Vzz holds 0.95 electrons, and the two across it 1.52 each on average. These counts move charge from anions to cations, so they compare only between sites with like neighbours, and to about 0.03 electron. In our tests such counts followed large changes of a gradient, but not always those of about 10%.", "Where the asymmetry is near 1, Vzz's sign and axis say little."]}, "run_times": {"this_property": ["r²SCAN+rVV10 single point with electric field gradients (48 atoms, 80 k-points): 12 s on 16 vCPUs (AMD EPYC).", "r²SCAN+rVV10 single point (48 atoms, 80 k-points): 24 s on 16 vCPUs (Intel Xeon).", "Together these used 9.6 vCPU-minutes."]}}